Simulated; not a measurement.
{"formula": "NbVP", "space_group": "Pnma", "property": "optical response and colour of a metal", "method": {"name": "r²SCAN", "program": "dft", "known_error": "In our tests on 21 metals, its reflectance near 633 nm missed the measured one by 4 percentage points in the median, but by 19 to 28 in copper, TiN and AuAl₂, and in an earlier test by 38 in VN."}, "notes": ["The spectrum is that of independent particles, without local fields or spin–orbit coupling. The free electrons' damping isn't calculated, but taken as 0.1 eV. The transitions between bands are smeared by 0.1 eV, and their lifetimes, which would smooth peaks and dips, are left out.", "A reflectance is a flat surface's at normal incidence, and the colour is that of its mirror reflection in daylight. They and ε are means over polarisations. The film is free-standing and has that mean ε, and the sunlight is AM1.5G. The sphere is far smaller than the wavelength, and a value for a range is a mean over photon energy.", "The lowest plasmon is taken as the first energy at which ε₁ rises through zero with an ε₂ under 2, or under 5 if that zero is sharp. The strongest peak of energy loss can lie far higher. Over 8 eV ε₁ often grazes zero, so the plasmon can be many eV wide, and another zero could have counted. Its energy hasn't been tested against measurement."], "structure": {"cell": {"a": 6.39, "b": 3.403, "c": 7.693}, "sites": [["Nb", "4c", 0.0389, 0.25, 0.168], ["V", "4c", 0.1361, 0.25, 0.5573], ["P", "4c", 0.2605, 0.25, 0.8605]], "relaxed_in": "r²SCAN", "starting_structure": "a calculated one from the Materials Project"}, "values": {"unscreened_plasma_energy_of_free_electrons_eV": 4.16, "least_unscreened_plasma_energy_over_polarisations_eV": 3.87, "polarisation_of_plasmon_and_onset": "along a", "lowest_plasmon_eV": 22.11, "interband_onset_eV": null, "reflectance_percent": {"450 nm": 53, "550 nm": 56, "633 nm": 58, "650 nm": 59}, "permittivity_at_633_nm": {"ε1": -1.6, "ε2": 25}, "interband_ε2": {"0.5 eV": 93, "0.75 eV": 62, "1 eV": 39, "1.25 eV": 28, "1.5 eV": 29, "2 eV": 24, "3 eV": 18, "5 eV": 9.8}, "plasmonic_quality_−ε1/ε2_at_633_nm": 0.06, "colour_CIELAB": {"L*": 79, "a*": 2, "b*": 3, "C*": 3}, "sunlight_absorbed_by_an_opaque_piece_percent": 39, "daylight_through_a_10_nm_film_percent": 20, "width_of_hyperbolic_range_eV": 0.0, "absorption_of_a_small_sphere_in_water_um2_per_um3": {"400 to 700 nm": 12, "700 to 1350 nm": 4.6}, "mean_interband_ε2_from_800_to_2500_nm": 46}, "ground_state": {"method": "r²SCAN", "program": "dft", "energy_above_hull_meV_per_atom": 0, "magnetic_order": "none"}, "notes_on_the_results": {"notes": ["The free electrons' plasma energy is 4.16 eV (4.6 along a, 4.0 along b and 3.9 along c). The plasmon is given for light polarised along a, where the crystal conducts best. That polarisation's ε₁ first rises through zero at 2.15 eV, but with an ε₂ of 20 that is too damped to count as a plasmon. The lowest zero that is sharp, or has little loss, is the plasmon at 22.11 eV.", "Up to 8 eV, the mean ε₂ of the transitions between bands has a local peak of 11 at 6.5 eV. For light polarised along a, the ε₂ of the transitions between bands is already over 1 at 0.3 eV, the lowest energy that is looked at, so no onset is given. A clear window, in which it stays under 1 just above the plasmon, is looked for only where the plasmon lies under 5 eV.", "At 633 nm, by axis, ε is −2.2 + 22i along a, −3.0 + 25i along b and 0.56 + 26i along c. Depending on the polarisation, it reflects 57% along a, 60% along b and 58% along c, a contrast of 2 points by the unrounded values.", "The absorption of a small sphere of it in water has no strong, clear peak between 0.5 and 5 eV, but rises to 49 μm² per μm³ by 5 eV. The sphere's plasmon needs ε₁ near −3.5 and a small ε₂.", "From 4.81 eV to 6.36 eV, ε₁ is negative for one polarisation and positive for another, and that is the widest of several such stretches. But to count as hyperbolic it has to be larger in size than ε₂ in both, and no such range is 0.05 eV wide. Within that stretch it comes nearest at 5.60 eV, where ε is 0.66 + 9.9i along a, −2.1 + 9.5i along b and 3.0 + 7.5i along c."]}, "run_times": {"this_property": ["r²SCAN single point with independent-particle optics (12 atoms, 360 k-points, 93 empty bands): 29 min on 4 vCPUs (AMD EPYC)."]}}